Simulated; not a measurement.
{"material": "an amorphous solid of 57.5% CaO, 27.7% Al₂O₃, 7.9% SiO₂, 6.9% MgO by moles", "nominal_atomic_percent": {"Al": 19.03, "Ca": 19.76, "Mg": 2.38, "O": 56.12, "Si": 2.72}, "how_its_cells_were_made": "The learned potential PET-MAD-S 1.6 cooled 6 melts of about 98 atoms (starting temperature 3200 to 3700 K) at 70 to 81 K/ps, with its pressure corrected to DFT's, to 45% of their starting temperature, and then to 300 K in a few ps. VASP, in r²SCAN+rVV10 without spin, then relaxed each glass's atoms and volume at 0 K. Springs kept the hot anions from pairing. So fast a quench leaves more disorder than a real glass has, and the composition may really crystallise or unmix.", "cell": "Number 5 of 6. One cell's values scatter about the glass's.", "atoms_in_the_cell": {"Al": 20, "Ca": 20, "Mg": 3, "O": 57, "Si": 2}, "structure": {"method": "A learned potential's quench, last relaxed in r²SCAN+rVV10 by our DFT code.", "cubic_cell_side_angstrom": 11.032, "positions_angstrom": {"Al": [[0.88, 8.05, 0.34], [3.4, 9.39, 1.7], [9.61, 10.42, 7.17], [0.29, 4.03, 8.97], [3.2, 3.13, 5.46], [4.47, 0.67, 3.63], [0.55, 4.5, 4.25], [4.25, 4.82, 0.47], [6.51, 6.69, 10.1], [4.69, 7.93, 7.87], [0.02, 7.91, 8.21], [1.67, 1.54, 0.02], [9.77, 3.05, 2.21], [1.1, 10.57, 6.5], [5.38, 9.51, 10.17], [7.13, 0.85, 8.77], [2.39, 6.53, 2.65], [6.09, 2.54, 6.48], [7.18, 1.9, 3.6], [7.94, 3.87, 8.7]], "Ca": [[10.89, 2.79, 6.53], [1.68, 1.63, 3.13], [5.23, 5.35, 6.66], [7.59, 7.76, 7.36], [9.61, 1.8, 10.26], [2.06, 10.06, 9.45], [4.5, 10.96, 7.28], [1.3, 4.44, 0.78], [9.53, 6.26, 10.54], [10.79, 7.78, 4.96], [3.56, 8.72, 5.01], [4.82, 4.05, 3.26], [8.76, 8.4, 2.1], [6.81, 10.0, 5.12], [8.7, 9.34, 10.18], [4.8, 1.43, 0.63], [2.4, 6.15, 9.07], [2.94, 2.63, 8.69], [7.36, 4.58, 1.09], [8.12, 4.53, 4.96]], "Mg": [[2.06, 5.87, 6.16], [5.71, 7.48, 1.69], [9.81, 0.07, 4.33]], "O": [[0.57, 6.97, 6.88], [2.29, 0.43, 7.38], [6.36, 2.94, 4.81], [6.88, 6.49, 5.53], [6.64, 8.35, 3.41], [7.51, 2.37, 9.51], [3.31, 5.19, 1.98], [8.8, 6.86, 3.8], [8.19, 3.21, 2.96], [9.7, 3.59, 8.42], [0.43, 5.4, 9.95], [2.32, 2.47, 1.29], [5.92, 0.11, 9.78], [3.68, 2.16, 4.09], [5.14, 6.31, 0.15], [5.36, 3.6, 1.03], [3.23, 4.4, 10.17], [10.22, 4.46, 5.3], [3.36, 10.95, 2.49], [10.35, 9.94, 2.81], [0.8, 2.55, 9.85], [1.15, 7.95, 9.58], [1.47, 3.12, 5.01], [0.12, 9.7, 7.8], [9.49, 3.59, 0.59], [7.61, 5.26, 9.73], [1.44, 9.48, 5.22], [5.66, 6.58, 8.45], [1.41, 6.1, 4.16], [0.17, 3.9, 2.69], [0.37, 0.42, 0.5], [4.33, 2.71, 6.83], [8.72, 0.02, 8.56], [3.63, 4.8, 5.22], [3.45, 7.03, 6.99], [4.67, 10.7, 5.0], [1.21, 6.7, 1.39], [9.39, 7.71, 8.7], [3.05, 0.91, 10.19], [4.07, 9.12, 9.01], [8.89, 9.32, 6.04], [5.59, 8.9, 6.74], [6.7, 8.48, 9.65], [10.32, 1.37, 2.64], [10.61, 0.51, 6.11], [8.89, 10.98, 0.77], [3.45, 7.96, 2.83], [7.04, 3.88, 7.17], [2.08, 9.27, 0.61], [8.05, 0.67, 4.42], [10.2, 8.29, 0.42], [7.57, 7.06, 0.65], [6.41, 5.78, 3.04], [6.51, 0.99, 7.14], [4.96, 9.24, 0.82], [1.5, 4.17, 7.66], [5.86, 1.2, 2.69]], "Si": [[10.25, 0.03, 1.62], [7.17, 6.91, 3.98]]}}, "density": {"method": "The volume that VASP's r²SCAN+rVV10 gave after the learned potential's quench.", "known_error": "It was 4% from the measured density (root mean square) in 45 oxide glasses and dense films.", "g_per_cm3": 2.95}, "thermal_conductivity": {"method": "Calculated by the harmonic theory of Allen and Feldman, in r²SCAN+rVV10 without spin, by our plane-wave PAW DFT code. That relaxed the cell's atoms again at its volume, to 0.003 eV/Å, and found its force constants by perturbation theory, at 500 eV and Γ. They were interpolated to 4×4×4 wavevectors, with the long-ranged forces of the Born charges. A mode's diffusivity sums its couplings to the others by the heat flux, and we gave that sum's delta function a Gaussian's standard deviation of 1.2 meV, which is four spacings of the lower half of the modes. The modes have Bose–Einstein statistics, and the structure is frozen at every temperature. Anharmonicity, the long free paths of sound waves, any electrons' heat and a film's interfaces are left out.", "known_error": "It usually reads low, and it failed its check on films. For about 55 bulk oxide glasses at room temperature, it gave a median 0.8 of the measured value, and 0.65 to 1.1 for eight in ten. About a quarter of those were measured as diffusivities, which we multiplied by our own heat capacities. For 19 oxide and nitride films the median was 0.8 too, but that range was 0.5 to 1.6, and it predicted the changes between one laboratory's films no better than assuming none. In–Zn and In–Ga–Zn oxides read 0.45 to 0.75, and no oxide of Hf or Zr could be checked. Other temperatures are nearly unchecked, and the cold values can be much lower still, as Si₃N₄'s was at 100 K.", "at_300_k_w_per_m_k": 1.04, "along_x_y_and_z_at_300_k_w_per_m_k": [1.06, 1.02, 1.05], "by_temperature_w_per_m_k": {"100 K": 0.513, "150 K": 0.733, "200 K": 0.878, "250 K": 0.977, "300 K": 1.04, "400 K": 1.13, "500 K": 1.18, "600 K": 1.21}}, "dielectric_response": {"method": "Perturbation theory in r²SCAN+rVV10 by our DFT code, on a shifted 2×2×2 mesh, with the ions' part from the harmonic modes at Γ. One soft mode can dominate that part in a cell.", "known_error": "These weren't themselves checked against measurements. In 356 oxide cells both constants were a median 2% above those of a method in VASP, whose static constant erred by about 25% against measured oxides. That one was 1.6 to 1.8 times too high for five of nine films with much La or Zr, and only 0.4 to 0.6 of the four highest measured constants, those of Nb₂O₅, SrTa₂O₆, LaLuO₃ and a bismuth borate.", "electronic_dielectric_constant": 2.88, "static_dielectric_constant": 9.75, "mean_born_charges_e": {"Al": 2.5, "Ca": 2.31, "Mg": 2.02, "O": -1.9, "Si": 2.87}}, "run_times": ["r²SCAN+rVV10 relaxation, perturbation theory with a field and Allen–Feldman sums in our DFT code (102 atoms): 471 s on 16 vCPUs (AMD EPYC)."]}